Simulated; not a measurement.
{"fragment": "WOCl4", "formula": "WOCl4", "face": "W(110)", "about": "Part of a network of reactions for the thermal atomic layer deposition of W on itself. The slab was cut from the crystal at rev-vdW-DF2's lattice (a = 3.172 Å), and is 6.7 Å thick, with its lowest 50% of atoms held. In rev-vdW-DF2's tests of this slab with Cl, CO and an adatom, a finer k-mesh than the energies' moved an energy of adsorption by up to 0.04 eV (2.1%), a wider cell (where the site was the same) by 0.010 eV (0.5%), and more held layers by 0.02 eV (0.8%), where the percentages are of those energies' mean size.", "method": "Plane-wave PAW DFT. rev-vdW-DF2 made the structures and vibrations, from starts that learned potentials proposed, and r²SCAN+rVV10, optB88-vdW and RPBE are single points on those structures. optB88-vdW is close kin to rev-vdW-DF2, so their agreement shows little, and RPBE has no dispersion, so it binds large fragments too weakly. A star marks what is adsorbed. Each fragment is alone in its cell on a clean face, where a film that grows is crowded and rough. Energies are electronic, with no zero-point energy unless they say so. The slab is W64, with its lowest 32 atoms held, in a cell of 1.14 nm² by 25 Å, with a dipole correction. Its k-mesh is 3×3 for structures and 3×3 for energies, which are extrapolated from a Gaussian smearing of 0.2 eV. Each energy had a search for lower electronic states. rev-vdW-DF2's also tested for a magnet, and the other methods have spin only where it found one. Free molecules and solids were relaxed in rev-vdW-DF2 too, in cells and meshes of their own, and each method has one cutoff for them and the slab. Atoms count as bonded within 1.22 times the sum of their covalent radii plus 0.1 Å, and hollows of different stacking aren't told apart. Wavenumbers are with the slab held still, so by the reduced mass the stretch of a bond to one of its atoms is too low, by up to about half where that atom is much the lighter.", "search": "The learned potential PET-MAD relaxed 112 starts, which were made by bringing the free molecule down onto the face, and as that could put its centre on the slab, 72 more that were docked. It then tried 96 changes to the lowest. Another learned potential relaxed 144 more starts. DFT relaxed 5 of the proposed structures.", "known_errors": ["Against 9 binding energies of H, O and small molecules on Ru, Rh and Ir, derived from measurements, the mean absolute error was 0.33 eV (29% of the mean size) in rev-vdW-DF2, 0.49 (43%) in r²SCAN+rVV10, 0.33 (29%) in optB88-vdW and 0.29 (25%) in RPBE. In rev-vdW-DF2, all of them were too strong. RPBE's error is mostly that of NH₃ and two alkanes, which it binds too weakly or not at all. In rev-vdW-DF2, 7 differences between them of over 0.2 eV (0.61 on average) were 25% off, and 100% had the right sign. So rev-vdW-DF2 missed our pass mark (0.2 eV and 25%, with differences under 50% off and 85% right in sign). Trends between faces are barely tested. No measured case had a halogen, a precursor or a large ligand, or was on Mo or a compound.", "In all 26 whole reactions that were checked against tabulated enthalpies (of metal halides, carbonyls and RuO₄), all four methods put the way from the gaseous precursor to the film too far uphill, by a mean 1.6 to 1.9 eV a molecule (47% to 57% of the mean size). Their spread doesn't show this error, and how it's shared among the steps is unknown.", "A random 75 early fragments were searched again, about three times as hard and from another seed. In rev-vdW-DF2 that found a state over 0.1 eV lower (3% of a mean formation energy) in 6 of them, by at most 0.8 eV. The larger ones among them had had about 50 to 65 starts on PET-MAD, where later ones have 112."], "first_starts_that_became_something_else_on_PET-MAD": {"WOCl3* + Cl*": 41, "WOCl2* + 2 Cl*": 28, "WOCl* + 3 Cl*": 14}, "adsorption_energy_eV": {"reaction": "WOCl4(g) → WOCl4*", "rev-vdW-DF2": -4.74, "r²SCAN+rVV10": -5.32, "optB88-vdW": -4.64, "RPBE": -2.7, "range": "2.62 eV, 60% of their mean size (0.68 eV without RPBE)", "signs": "agree"}, "formation_energy_eV": {"reaction": "W(solid) + 4 HCl(g) + H2O(g) → WOCl4* + 3 H2(g)", "rev-vdW-DF2": -6.07, "r²SCAN+rVV10": -6.53, "optB88-vdW": -6.36, "RPBE": -3.92, "range": "2.61 eV, 46% of their mean size (0.46 eV without RPBE)", "signs": "agree"}, "desorption": {"about": "Whole, by detailed balance with an ideal gas, assuming that every collision sticks with no barrier, on 15 sites a nm². It may react sooner. The adsorbate's atoms vibrate harmonically on a rigid slab, with imaginary modes and those under 50 cm⁻¹ raised to that, which understates the entropy of what is loosely bound.", "°C": [200, 300, 400], "rev-vdW-DF2_zero_point_change_on_adsorbing_eV": 0.0, "free_energy_of_adsorption_at_10_Pa_eV": {"rev-vdW-DF2": [-3.34, -3.06, -2.78], "r²SCAN+rVV10": [-3.92, -3.64, -3.36], "optB88-vdW": [-3.24, -2.96, -2.69], "RPBE": [-1.3, -1.02, -0.74]}, "log10_rate_constant_per_s": {"rev-vdW-DF2": [-31.9, -23.3, -17.2], "r²SCAN+rVV10": [-38.1, -28.4, -21.6], "optB88-vdW": [-30.9, -22.5, -16.5], "RPBE": [-10.2, -5.4, -2.0], "range": [27.9, 23.0, 19.6], "range_without_RPBE": [7.2, 5.9, 5.1]}}, "in_rev-vdW-DF2": {"bonded": "W to 4 W; Cl to 1 W (×3); O to 3 W", "bonds_to_the_slab_Å": {"W1–W(s)": [2.64, 2.84, 2.85, 3.2], "Cl2–W(s)": [2.51], "Cl4–W(s)": [2.5], "Cl5–W(s)": [2.44], "O6–W(s)": [2.07, 2.07, 2.35]}, "own_bonds_Å": {"W1–Cl2": 2.43, "W1–Cl3": 2.34, "W1–Cl4": 2.51, "W1–Cl5": 2.49, "W1–O6": 2.09}, "bader_charge_e": -1.84, "bader_charges_e": {"W1": 1.36, "Cl2": -0.53, "Cl3": -0.5, "Cl4": -0.52, "Cl5": -0.53, "O6": -1.12}, "work_function_eV": {"clean": 5.02, "with_it": 5.41}, "d_band_centre_of_the_bonded_atoms_when_clean_eV": 0.0, "largest_move_of_a_slab_atom_Å": 0.15, "wavenumbers_cm-1": "37 56 77 81 121 132 149 155 170 188 217 222 269 277 282 336 452 512", "structure_Å": "W1 0.00 0.00 2.18; Cl2 1.15 2.10 2.55; Cl3 -0.64 -0.91 4.23; Cl4 2.30 -0.92 2.59; Cl5 -1.95 1.49 2.58; O6 0.05 -1.93 1.37; W(s) 1.78 -0.91 0.14; W(s) 0.89 1.71 0.09; W(s) -1.10 -0.94 -0.04; W(s) -1.86 1.63 0.14; W(s) -0.04 -3.53 0.06"}, "doubts": ["Some of these results are doubtful; see the notes after them."], "notes_on_the_results": {"doubts": ["In DFT 4 of its 5 starts didn't stay whole, and the lowest of those became WOCl* + 3 Cl*, so this minimum may be a high and short-lived one, whose energy is no guide to how strongly the face binds it."]}, "run_times": ["a search for a fragment's poses with the learned potential PET-MAD (70 atoms): 774 s on 16 vCPUs (AMD EPYC).", "relaxations with a learned potential, and not DFT (70 atoms): 42 s on one shared H100.", "rev-vdW-DF2 relaxation of a slab, 6 runs (64 to 70 atoms): 78 to 1,427 s each on 16 vCPUs (AMD EPYC, Intel Xeon).", "rev-vdW-DF2 single point on a slab, with a search for lower electronic states, 3 runs (64 to 70 atoms): 122 to 322 s each on 16 vCPUs (AMD EPYC, Intel Xeon).", "r²SCAN+rVV10 single point on a slab, with a search for lower electronic states, 2 runs (64 to 70 atoms): 126 to 151 s each on 16 vCPUs (AMD EPYC).", "optB88-vdW single point on a slab, with a search for lower electronic states, 2 runs (64 to 70 atoms): 45 to 74 s each on 16 vCPUs (AMD EPYC, Intel Xeon).", "RPBE single point on a slab, with a search for lower electronic states, 2 runs (64 to 70 atoms): 29 to 70 s each on 16 vCPUs (AMD EPYC, Intel Xeon).", "rev-vdW-DF2 force constants of an adsorbate by finite differences in the DFT code (70 atoms): 1,011 s on 16 vCPUs (AMD EPYC)."]}